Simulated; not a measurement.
{"formula": "Zn2Mn(AsO4)2", "space_group": "P-1", "property": "altermagnetism and spin splitting", "method": {"name": "r²SCAN+U (U = 1.7 eV on Mn)", "program": "dft", "known_error": "Its classing of a given order agreed with a second analysis for all 137 antiferromagnets in our tests, so it is as sure as the calculated order and structure."}, "notes": ["The remaining notes are on the crystal's structure and ground state.", "In our tests on oxides of divalent Mn or Ni, the gap in r²SCAN with a U was mostly too narrow, by up to 1.8 eV.", "r²SCAN+U can choose the wrong magnetic order, or give one to a crystal that really has none."], "structure": {"cell": {"a": 5.291, "b": 5.272, "c": 6.626, "alpha": 73.4, "beta": 87.52, "gamma": 66.02}, "sites": [["Zn", "2i", 0.2846, 0.233, 0.3101], ["Mn", "1a", 0, 0, 0], ["As", "2i", 0.3515, 0.3843, 0.7772], ["O", "2i", 0.1079, 0.723, 0.6786], ["O", "2i", 0.2451, 0.217, 0.0009], ["O", "2i", 0.3378, 0.607, 0.1781], ["O", "2i", 0.3999, 0.1733, 0.6149]], "relaxed_in": "r²SCAN+U (U = 1.7 eV on Mn)", "starting_structure": "a calculated one from the Open Quantum Materials Database"}, "values": {"is_altermagnet": false, "largest_spin_moment_within_a_sphere_μB": 4.14}, "ground_state": {"method": "r²SCAN+U", "program": "dft", "energy_above_hull_meV_per_atom": 9, "magnetic_order": "antiferromagnetic"}, "notes_on_the_results": {"notes": ["In the calculated order, spins are opposed in all of the Mn–Mn pairs at 5.27 Å and in all at 5.29 Å. The real crystal's pattern can be another.", "It isn't an altermagnet, since a translation takes one spin's atoms to the other's, which makes the two spins' bands the same at every k-point. None of the orders that were searched is one."]}}